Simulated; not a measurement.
{"formula": "ZrOS", "space_group": "P2_13", "property": "Seebeck coefficient against doping and temperature", "of": {"carriers": "electrons"}, "method": {"name": "Boltzmann equation at a constant relaxation time, on HSE06's bands with spin–orbit coupling, as our own script fitted them to its levels and r²SCAN's", "program": "The DFT code and BoltzTraP2 26.3.1"}, "notes": ["BoltzTraP2 interpolated the bands from 67 k-points that symmetry leaves distinct, and misses further points near the edges by about 3 meV.", "Each mass is that of one parabolic band with as many electrons and the same conductivity or Seebeck coefficient.", "While one sign of carrier conducts, the coefficient depends on how the relaxation time changes with energy, and not on its length. The second set of values has scattering in proportion to the density of states, which in doped crystals missed measurements by more, nearly always falling short, and sometimes had the wrong sign.", "Doping only moves the Fermi level in the static crystal's bands, which is crude at 10²¹ per cm³. Phonon drag and polarons are left out, and whether the crystal can be so doped or so heated isn't calculated.", "The remaining notes are on the crystal's structure and ground state.", "The gap in r²SCAN is typically 20 to 30% too narrow, by our tests."], "caution": "Some of these results are doubtful; see the notes after them.", "values": {"net_doping_per_cm3": [1e+18, 1e+19, 1e+20, 1e+21], "seebeck_coefficient_microvolt_per_K": {"300 K": [-647, -449, -259, -95], "600 K": [-734, -536, -339, -149], "900 K": [-774, -575, -377, -182]}, "seebeck_coefficient_with_scattering_by_density_of_states_microvolt_per_K": {"300 K": [-568, -372, -196, -94], "600 K": [-697, -500, -306, -132], "900 K": [-743, -544, -347, -154]}, "conductivity_over_relaxation_time_1e18_per_ohm_m_s": {"300 K": [0.022, 0.22, 2.1, 19], "600 K": [0.02, 0.2, 1.9, 19], "900 K": [0.019, 0.19, 1.9, 18]}, "fermi_level_above_the_conduction_band_bottom_eV": {"300 K": [-0.13, -0.07, 0.0, 0.1], "600 K": [-0.31, -0.19, -0.07, 0.08], "900 K": [-0.52, -0.34, -0.16, 0.05]}, "conductivity_mass_in_electron_masses": {"300 K": [1.3, 1.3, 1.4, 1.5], "600 K": [1.4, 1.4, 1.5, 1.5], "900 K": [1.5, 1.5, 1.5, 1.5]}, "seebeck_mass_in_electron_masses": {"300 K": [3.3, 3.3, 3.4, 3.4], "600 K": [3.2, 3.2, 3.2, 3.0], "900 K": [2.9, 2.9, 2.9, 2.7]}, "highest_power_factor_over_relaxation_time_1e10_W_per_m_K2_s": {"300 K": 19, "600 K": 42, "900 K": 61}, "doping_at_that_power_factor_per_cm3": {"300 K": 5e+20, "600 K": 9e+20, "900 K": 1e+21}, "seebeck_coefficient_at_that_power_factor_microvolt_per_K": {"300 K": -142, "600 K": -161, "900 K": -182}, "gap_of_these_bands_eV": 3.48}, "structure": {"cell": {"a": 5.723}, "sites": [["Zr", "4a", 0.3213, 0.3213, 0.3213], ["O", "4a", 0.905, 0.905, 0.905], ["S", "4a", 0.5821, 0.5821, 0.5821]], "relaxed_in": "r²SCAN", "starting_structure": "a measured one from the Crystallography Open Database"}, "ground_state": {"method": "r²SCAN", "program": "dft", "energy_above_hull_meV_per_atom": 0, "magnetic_order": "none"}, "notes_on_the_results": {"notes": ["The bands are r²SCAN's, corrected by a fit to HSE06's own levels at 35 k-points. Near the edges the fit misses a point that is left out of it by about 2 meV, on average.", "The bands have a gap of 3.48 eV, against a gap of 2.80 eV in r²SCAN with spin–orbit coupling.", "Within 0.3 eV of their bottom, the conduction bands have minima at a point near k = (0.39, 0.39, 0.39) (8 valleys, with one spin), at a point near k = (0.39, 0.39, 0.39) (8 valleys, with one spin, 0.02 eV higher), at a point near k = (0.5, 0.4, 0.4) (one valley, with one spin, 0.07 eV higher), at R (one valley, with one spin, 0.16 eV higher) and further off at other points. Here k is in the reciprocal axes of the conventional cell. Valleys with a barrier of under 15 meV between them count as one. Where the coupling parts the spins, a valley that is named for a point may lie beside it.", "The highest power factor is sought among the dopings of 10¹⁷ to 10²¹ per cm³ that give the coefficient the carriers' own sign, and leave the Fermi level within 0.5 eV of the gap. At 900 K it is still rising at one of those limits.", "The remaining notes are on the crystal's structure and ground state.", "An estimate puts this formula's other structure higher. It rests on a stored DFT result in the DFT code's r²SCAN+rVV10, shifted by a fit to the scale of the DFT code's r²SCAN. Only the shift depends on a structure that a learned potential relaxed."], "on_the_method": {"known_error": "In our only tests with gaps over 1 eV in r²SCAN, on three oxides and TiCoSb, whose gaps reach 2.2 eV, it fell short of all 14 measured coefficients, typically by a third."}}, "run_times": {"this_property": ["r²SCAN+SOC single point with band energies, 2 runs (12 atoms, 54 k-points): 13 s (bands at 22 k-points) and 34 s (bands at 81 k-points) on 16 vCPUs (AMD EPYC).", "r²SCAN+SOC single point with band energies, 2 runs (12 atoms, 54 k-points, bands at 4 k-points): 20 s each on 4 vCPUs (AMD EPYC).", "Gaussian-process model of a hybrid's correction to the bands, 3 runs: 1 to 2 s each on 4 vCPUs (AMD EPYC), summing to 4 s.", "HSE06+SOC single point with band energies, 2 runs (12 atoms, 3×3×3 k-mesh, light settings): 3.4 min (bands at 13 k-points) and 4.0 min (bands at 18 k-points) on 16 vCPUs (AMD EPYC).", "BoltzTraP2, band interpolation and Boltzmann transport (12 atoms, 22 bands, 67 irreducible k-points): 9 s on 4 vCPUs (AMD EPYC).", "BoltzTraP2, band interpolation and search for valleys (12 atoms, 22 bands, 67 irreducible k-points): 3 s on 4 vCPUs (AMD EPYC).", "Together these used 2.2 vCPU-hours."]}}